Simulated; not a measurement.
{"formula": "Mg5ZrAu6", "space_group": "Immm", "property": "plasma frequency and Fermi velocity", "method": {"name": "r²SCAN", "program": "The DFT code and BoltzTraP2 26.3.1", "known_error": "In our tests on 28 metals, its plasma frequencies missed the measured ones by 13% in the median and were mostly too high, most of all in the magnets Fe and FeSn, at 1.7 and 2.6 times the measured."}, "notes": ["BoltzTraP2 interpolated the bands from 5699 irreducible k-points. The sums over the Fermi surface are at 300 K, without spin–orbit coupling. The plasma frequency is Drude's, unscreened. All electrons are taken to have one mean free path λ, which isn't calculated. Correlations that make electrons heavier are left out."], "structure": {"cell": {"a": 4.676, "b": 6.61, "c": 14.038}, "sites": [["Mg", "2a", 0, 0, 0], ["Mg", "4i", 0, 0, 0.3315], ["Mg", "4j", 0.5, 0, 0.1674], ["Zr", "2d", 0.5, 0, 0.5], ["Au", "4h", 0, 0.2483, 0.5], ["Au", "8l", 0, 0.2471, 0.1653]], "relaxed_in": "r²SCAN", "starting_structure": "a calculated one from the Alexandria database"}, "values": {"plasma_frequency_eV": 5.14, "rms_fermi_velocity_1e5_m_per_s": 7.05, "resistivity_times_mean_free_path_1e-16_ohm_m2": 14.0, "lowest_plasma_frequency_eV": 4.17, "highest_plasma_frequency_eV": 5.92, "resistivity_times_mean_free_path_along_best_axis_1e-16_ohm_m2": 11.2, "resistivity_times_mean_free_path_along_worst_axis_1e-16_ohm_m2": 19.1}, "ground_state": {"method": "r²SCAN", "program": "dft", "energy_above_hull_meV_per_atom": 31, "magnetic_order": "none"}, "notes_on_the_results": {"notes": ["The plasma frequency is 5.92 eV along b, 5.17 along a and 4.17 along c, with a root mean square of 5.14. On their own k-mesh, these sums have 0.37 states per eV and atom at the Fermi level.", "The resistivity times λ is 11.2 × 10⁻¹⁶ Ω m² along b, 13.9 along a and 19.1 along c, with a harmonic mean of 14.0.", "The remaining notes are on the crystal's structure and ground state.", "The crystal's relaxation began in space group C2/m with 12 atoms in the primitive cell, and ended within 0.03 Å of the higher symmetry of space group Immm."]}, "run_times": {"this_property": ["r²SCAN single point with band energies, 16 runs (12 atoms, 192 k-points): from 18 s (bands at 95 k-points) to 2.1 min (bands at 950 k-points) on 16 vCPUs, summing to 11 min.", "BoltzTraP2, band interpolation and Boltzmann transport, 4 runs (12 atoms, 7 bands): from 4 s (95 irreducible k-points) to 24 s (2,130 irreducible k-points) on 4 vCPUs (AMD EPYC), summing to 44 s.", "BoltzTraP2, band interpolation and Boltzmann transport (12 atoms, 7 bands, 5,699 irreducible k-points): 87 s on 32 vCPUs (AMD EPYC).", "Together these used 3.8 vCPU-hours."]}}